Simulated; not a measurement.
{"formula": "Fe2Pd9Au", "space_group": "P4/mmm", "property": "Bader charges", "method": {"name": "r²SCAN, with Bader's analysis of the density", "program": "our DFT code", "known_error": "In our tests on over 100 crystals, our DFT code's and VASP's mean charges of an element differed by 0.01 e in the median, and by about 0.3 e at most, in perchlorates, where our DFT code's match a calculation with all the electrons."}, "notes": ["Sites are numbered by element in the order of the structure's list, and are given only where an element's atoms differ by 0.05 e or more.", "A Bader charge is not an oxidation state: in a salt it's usually smaller, and in an alloy it also counts how the atoms share the space.", "Our own script averages the atoms' charges, and gives any maximum of the density on a bond between two like atoms of a non-metal or metalloid to those atoms.", "Electrons between the atoms, as in an electride, count as an atom's unless the density has a maximum there.", "The values leave out spin–orbit coupling.", "The remaining notes are on the crystal's structure and ground state.", "r²SCAN puts the magnetic metals Cr, Fe and Co too low in energy beside many of their compounds, so one that has been made can seem unstable, most of all where that element is among its competing phases.", "r²SCAN can give a metal moments that are too large, or that the real one lacks, and can choose the wrong order."], "values": {"mean_charges_e": {"Fe": 0.86, "Pd": -0.17, "Au": -0.2}, "charges_of_unlike_sites_e": {"Pd1": 0.01, "Pd2": -0.27, "Pd3": -0.23, "Pd4": -0.13}, "mean_basin_volumes_Å3": {"Fe": 10.7, "Pd": 15.4, "Au": 17.4}}, "structure": {"cell": {"a": 3.905, "c": 11.625}, "sites": [["Fe", "2g", 0, 0, 0.3328], ["Pd", "1c", 0.5, 0.5, 0], ["Pd", "2e", 0, 0.5, 0.5], ["Pd", "2h", 0.5, 0.5, 0.3382], ["Pd", "4i", 0, 0.5, 0.1772], ["Au", "1a", 0, 0, 0]], "relaxed_in": "r²SCAN", "starting_structure": "a calculated one from the Alexandria database"}, "ground_state": {"method": "r²SCAN", "program": "our DFT code", "energy_above_hull_meV_per_atom": 5, "magnetic_order": "ferromagnetic"}, "run_times": {"this_property": ["Our DFT code, r²SCAN single point with Bader charges (12 atoms, 648 k-points, spin-polarised): 45 s on 16 vCPUs (AMD EPYC)."]}}